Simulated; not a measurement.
{"material": "amorphous SiO₂/largely crystalline HfO₂ with an oxide layer of 75% Ba and 25% Tb", "family": "dipole layers between amorphous silica and largely crystalline hafnia", "design": {"dopant": "Tb", "codopant": "Ba", "share": 75}, "added_cations_1e14_per_cm2": {"Ba": 5.44, "Tb": 1.81}, "method": "Learned potentials made this structure. NEP89 quenched the two films, and PET-MAD relaxed them, and then, with every mass set to 25 u, melted the middle of the stack at 5000 K, held it at 3200 K for 4.5 ps, cooled it to 1400 K in 9 ps and then to 100 K, and relaxed it. r²SCAN in our DFT code at 500 eV (PAW, Γ point, dipole correction) then relaxed it for up to 12 steps, towards 0.12 eV/Å. Atoms tagged 0 stayed where the potentials put them, and those tagged 2 moved as one body. The undoped stacks' and crystalline oxides' values were calculated beforehand in our DFT code, with the same PAW files. A threshold shift is the vacuum step of a blank, which is the same stack with a layer of HfO₂, less this stack's. The learned potential is poor for open 4f shells, so it melted Y in place of Tb, and only the DFT relaxation tells the two apart. There Tb is trivalent, with its 4f electrons held in the core, so their levels are left out of the gap.", "check_against_measurements": "This method missed its check: for six elements, differences between mean shifts were 0.32 V off, where 0.25 was allowed and predicting no change gives 0.44. That supports a large change's direction, and not its size. The other quantities are unchecked. No measured shift was compared for Ba. No measured shift was compared for Tb.", "limits": "There is no silicon channel, gate metal or fixed charge, and the layer was put at the interface by hand. The potentials have no explicit long-range electrostatics. PET-MAD's energies favour large dipoles more than r²SCAN's do, so it probably exaggerates differences between layers. The slab's free faces can set its gap. The melt's height is fixed by an assumed volume for each oxide, which the added thickness mostly repeats.", "note": "This is one small glass. Its step scatters from glass to glass by 0.6 to 1.2 V, depending on the layer, so only the mean of many is a prediction. A state's shares are as our DFT code divides it among the atoms, and another division would give other shares.", "caution": "Some of these results are doubtful; see the notes after them.", "zero_of_the_shifts": "The blank only adds HfO₂ to HfO₂, which should shift nothing, yet its vacuum step lies 0.26 ± 0.05 V from that of the stack with no layer, for an unknown cause. So the zero of these shifts is unsure by about that much, and those from the blank were mostly more negative than the measured ones.", "threshold_shift_of_all_cells_V": {"mean": -1.059, "standard_error": 0.084, "cells": 127, "mean_from_the_stack_with_no_layer": -0.798}, "r2SCAN": {"vacuum_step_hafnia_less_silica_eV": -0.425, "slab_gap_eV": 3.868, "highest_filled_state_shares": {"O": 0.95, "Si": 0.0, "Hf": 0.04, "Ba": 0.01, "Tb": 0.0}, "lowest_empty_state_shares": {"O": 0.43, "Si": 0.02, "Hf": 0.29, "Ba": 0.13, "Tb": 0.14}, "threshold_shift_V": -1.429, "largest_force_left_eV_per_angstrom": 0.82, "dopants": {"Ba": {"effective_coordination_number": 6.13, "oxygen_bond_angstrom": 2.754, "share_of_its_oxygens_on_Si": 0.52, "share_of_its_oxygens_on_Hf": 0.63}, "Tb": {"effective_coordination_number": 6.63, "oxygen_bond_angstrom": 2.334, "share_of_its_oxygens_on_Si": 0.17, "share_of_its_oxygens_on_Hf": 0.92}}, "Si_O_Si_bridges": 41, "oxygens_on_one_Si": 14, "O_O_bonds": 0}, "structure_from_the_learned_potentials": {"cell_angstrom": [10.5, 10.5, 30.0], "elements": "O O O O O O O O O O Si O O Si O Si O Si Si Si O O Si O Si Si O O O O O O O O O Si Si Si Si O O O O Si Si Si Si O O O O O O Si O Si Si Si O Si Si O O O Si O O O O O O O Hf O O Hf O O O Hf Hf O Hf O Hf Hf Hf Hf O Hf O O Hf O O O Hf Hf Hf O O O O O O O O O O O O Hf Hf O Hf Hf O O O Hf O O Hf O O O O O Hf O O O O O O Hf O O Hf O O O O Hf O Ba Ba Ba Ba O O Tb O Ba Tb O O O O O Ba", "tags": "00000010100110011001011100111000000101111111001101010010101110101011111111121122221111221121212211222221111222121122121111112121212212212211222211111111111111111", "positions_angstrom": [[5.554, 1.892, 6.424], [6.562, 4.452, 5.915], [10.26, 9.547, 7.861], [0.335, 1.472, 8.98], [4.855, 10.169, 7.788], [3.696, 0.195, 5.447], [9.339, 4.743, 12.188], [0.95, 10.071, 5.534], [4.482, 0.203, 14.552], [6.982, 8.707, 7.889], [5.445, 3.518, 6.718], [9.159, 9.341, 15.605], [4.515, 0.806, 11.587], [2.313, 3.588, 6.351], [0.058, 5.784, 8.126], [4.354, 6.405, 9.764], [3.155, 5.683, 13.041], [0.138, 5.9, 6.512], [1.889, 1.726, 8.583], [5.162, 9.323, 14.139], [4.656, 7.613, 8.693], [2.888, 5.66, 9.336], [10.029, 8.146, 16.345], [0.436, 4.485, 10.211], [2.177, 0.62, 5.907], [10.296, 10.442, 9.189], [5.773, 5.567, 9.964], [2.745, 9.425, 11.136], [9.474, 2.329, 11.225], [8.821, 9.131, 5.83], [3.919, 3.954, 6.26], [5.776, 3.847, 8.308], [0.394, 7.495, 6.162], [2.238, 0.575, 7.516], [6.264, 9.827, 5.648], [5.873, 10.492, 11.409], [7.304, 8.705, 6.275], [2.925, 0.57, 11.283], [1.172, 5.754, 9.428], [0.255, 5.157, 14.299], [8.804, 0.216, 9.812], [8.131, 4.115, 9.962], [1.092, 7.97, 12.694], [4.384, 6.686, 12.811], [7.601, 5.665, 6.358], [6.919, 4.729, 9.112], [8.666, 0.901, 11.287], [6.09, 9.533, 12.735], [7.612, 5.646, 7.98], [4.133, 8.037, 13.752], [9.173, 5.46, 5.911], [9.023, 0.045, 12.603], [2.057, 3.175, 7.899], [10.387, 9.056, 6.318], [0.422, 9.614, 10.442], [5.102, 0.3, 6.304], [6.425, 4.968, 14.416], [5.566, 8.991, 8.654], [4.294, 7.083, 11.248], [1.372, 8.491, 11.167], [9.515, 3.898, 10.824], [7.103, 7.134, 5.821], [5.825, 6.068, 13.316], [1.957, 2.213, 5.485], [9.409, 4.35, 13.779], [1.336, 4.87, 6.001], [5.91, 9.513, 10.142], [8.046, 5.159, 14.28], [2.132, 1.222, 12.495], [1.112, 7.179, 10.214], [2.746, 1.432, 9.904], [7.03, 1.14, 11.447], [4.263, 5.274, 17.17], [2.455, 4.567, 20.087], [8.278, 7.014, 20.925], [1.237, 7.281, 23.02], [6.197, 9.228, 19.097], [8.374, 3.895, 17.08], [8.237, 5.916, 24.496], [9.988, 4.616, 24.125], [4.74, 2.032, 23.023], [4.74, 5.913, 24.492], [9.392, 5.084, 20.53], [6.83, 1.272, 18.48], [3.226, 2.811, 19.793], [7.702, 5.81, 17.431], [6.486, 9.865, 24.122], [6.49, 4.62, 24.123], [2.886, 0.892, 18.883], [8.162, 2.798, 18.716], [6.486, 8.392, 22.73], [1.968, 9.98, 16.415], [1.236, 2.03, 23.024], [1.182, 7.219, 20.992], [1.236, 8.721, 24.545], [8.235, 0.663, 24.5], [6.369, 0.465, 20.393], [9.993, 1.123, 20.432], [9.985, 9.867, 24.123], [2.988, 3.142, 22.739], [9.988, 3.142, 22.737], [8.234, 8.722, 24.542], [4.741, 3.472, 24.55], [3.056, 6.383, 18.179], [2.912, 8.554, 19.543], [8.013, 7.577, 18.441], [9.555, 1.154, 18.33], [4.734, 0.663, 24.495], [9.988, 8.392, 22.733], [2.987, 8.393, 22.733], [1.218, 2.09, 16.626], [8.237, 7.28, 23.018], [2.895, 6.545, 20.211], [10.275, 8.881, 17.79], [4.736, 7.281, 23.018], [2.988, 4.616, 24.125], [1.449, 1.88, 20.886], [1.238, 5.912, 24.494], [8.483, 9.97, 20.152], [6.5, 7.402, 19.878], [3.931, 3.546, 17.991], [8.047, 1.922, 20.844], [1.16, 0.525, 17.746], [9.398, 2.823, 14.179], [8.238, 3.473, 24.55], [4.739, 10.023, 20.939], [9.985, 5.864, 22.538], [7.708, 4.747, 19.427], [8.238, 2.03, 23.025], [4.816, 2.134, 20.776], [1.237, 3.47, 24.553], [2.98, 0.614, 22.539], [9.134, 6.76, 16.314], [2.987, 5.865, 22.539], [9.983, 0.614, 22.54], [2.83, 10.194, 20.563], [4.737, 8.721, 24.546], [6.484, 0.615, 22.539], [1.707, 6.477, 14.228], [4.762, 7.004, 20.867], [1.234, 0.662, 24.497], [6.489, 5.864, 22.535], [6.49, 3.143, 22.736], [2.986, 9.868, 24.123], [6.118, 5.496, 15.955], [7.354, 1.377, 14.462], [8.228, 7.994, 13.55], [4.03, 8.915, 17.265], [0.594, 0.342, 14.262], [2.905, 5.452, 15.649], [5.874, 3.489, 14.22], [8.057, 9.821, 17.938], [0.725, 10.095, 19.954], [0.729, 4.504, 17.215], [10.023, 8.185, 19.903], [10.208, 6.017, 19.13], [5.799, 6.276, 18.297], [0.869, 7.715, 15.538], [9.913, 3.268, 19.745], [6.251, 8.862, 15.231], [3.445, 2.582, 14.256]]}, "structure_after_r2SCAN": {"cell_angstrom": [10.5, 10.5, 30.0], "elements": "O O O O O O O O O O Si O O Si O Si O Si Si Si O O Si O Si Si O O O O O O O O O Si Si Si Si O O O O Si Si Si Si O O O O O O Si O Si Si Si O Si Si O O O Si O O O O O O O Hf O O Hf O O O Hf Hf O Hf O Hf Hf Hf Hf O Hf O O Hf O O O Hf Hf Hf O O O O O O O O O O O O Hf Hf O Hf Hf O O O Hf O O Hf O O O O O Hf O O O O O O Hf O O Hf O O O O Hf O Ba Ba Ba Ba O O Tb O Ba Tb O O O O O Ba", "tags": "00000010100110011001011100111000000101111111001101010010101110101011111111121122221111221121212211222221111222121122121111112121212212212211222211111111111111111", "positions_angstrom": [[5.554, 1.892, 6.424], [6.562, 4.452, 5.915], [10.26, 9.547, 7.861], [0.335, 1.472, 8.98], [4.855, 10.169, 7.788], [3.696, 0.195, 5.447], [9.184, 4.812, 12.189], [0.95, 10.071, 5.534], [4.496, 0.16, 14.778], [6.982, 8.707, 7.889], [5.445, 3.518, 6.718], [8.862, 10.017, 15.415], [4.495, 0.831, 11.538], [2.313, 3.588, 6.351], [0.058, 5.784, 8.126], [4.333, 6.411, 9.765], [2.711, 6.06, 12.949], [0.138, 5.9, 6.512], [1.889, 1.726, 8.583], [5.142, 9.337, 14.149], [4.656, 7.613, 8.693], [2.853, 5.684, 9.332], [9.699, 8.832, 16.186], [0.38, 4.552, 10.264], [2.177, 0.62, 5.907], [10.296, 10.442, 9.189], [5.764, 5.584, 9.95], [2.646, 9.526, 11.166], [9.441, 2.348, 11.256], [8.821, 9.131, 5.83], [3.919, 3.954, 6.26], [5.776, 3.847, 8.308], [0.394, 7.495, 6.162], [2.238, 0.575, 7.516], [6.264, 9.827, 5.648], [5.837, 10.54, 11.358], [7.304, 8.705, 6.275], [2.894, 0.682, 11.346], [1.148, 5.794, 9.465], [-0.131, 5.586, 14.336], [8.759, 0.285, 9.657], [8.108, 4.068, 9.94], [0.849, 8.219, 12.694], [4.111, 6.808, 12.793], [7.601, 5.665, 6.358], [6.919, 4.729, 9.112], [8.561, 0.949, 11.117], [6.047, 9.692, 12.748], [7.612, 5.646, 7.98], [4.003, 8.235, 13.645], [9.173, 5.46, 5.911], [8.833, 0.017, 12.386], [2.057, 3.175, 7.899], [10.387, 9.056, 6.318], [0.323, 9.643, 10.453], [5.102, 0.3, 6.304], [6.116, 5.111, 14.55], [5.566, 8.991, 8.654], [4.227, 7.109, 11.225], [1.301, 8.577, 11.182], [9.469, 3.933, 10.86], [7.103, 7.134, 5.821], [5.417, 6.028, 13.355], [1.957, 2.213, 5.485], [9.169, 4.58, 13.815], [1.336, 4.87, 6.001], [5.916, 9.491, 10.146], [7.717, 5.277, 14.177], [2.192, 1.397, 12.568], [1.111, 7.226, 10.259], [2.723, 1.469, 9.915], [6.941, 1.242, 11.262], [4.006, 5.888, 17.094], [1.893, 5.077, 19.761], [7.609, 7.697, 20.693], [0.632, 7.902, 22.78], [5.54, 10.093, 18.6], [8.165, 4.695, 16.961], [7.632, 6.537, 24.256], [9.382, 5.237, 23.885], [4.135, 2.653, 22.783], [4.135, 6.534, 24.252], [8.693, 5.763, 20.348], [6.362, 2.023, 18.182], [2.595, 3.302, 19.316], [7.388, 6.594, 17.419], [5.88, 10.486, 23.882], [5.885, 5.241, 23.883], [2.579, 1.161, 18.777], [7.697, 3.524, 18.438], [5.881, 9.013, 22.49], [1.542, 11.0, 16.215], [0.631, 2.651, 22.784], [0.527, 7.68, 20.735], [0.631, 9.342, 24.305], [7.63, 1.284, 24.259], [5.767, 1.221, 20.086], [9.438, 1.834, 20.249], [9.38, 10.488, 23.883], [2.383, 3.763, 22.498], [9.382, 3.763, 22.497], [7.629, 9.343, 24.302], [4.136, 4.093, 24.309], [2.65, 6.896, 18.067], [2.28, 9.02, 19.38], [7.506, 8.456, 18.286], [9.112, 1.795, 18.154], [4.129, 1.284, 24.255], [9.382, 9.013, 22.493], [2.382, 9.014, 22.493], [1.22, 2.973, 17.574], [7.632, 7.901, 22.778], [2.345, 7.034, 20.058], [9.957, 9.551, 17.631], [4.131, 7.902, 22.778], [2.383, 5.237, 23.885], [0.838, 2.563, 20.619], [0.633, 6.533, 24.253], [7.822, 10.629, 19.899], [5.852, 8.39, 19.658], [3.72, 4.078, 17.745], [7.468, 2.555, 20.62], [0.693, 1.098, 17.855], [9.292, 3.062, 14.286], [7.633, 4.094, 24.309], [4.373, 10.332, 20.778], [9.38, 6.485, 22.297], [7.069, 5.308, 19.235], [7.632, 2.651, 22.784], [4.134, 2.596, 20.484], [0.632, 4.091, 24.312], [2.375, 1.236, 22.298], [8.754, 7.491, 16.142], [2.382, 6.486, 22.298], [9.378, 1.235, 22.299], [2.461, 10.606, 20.46], [4.132, 9.342, 24.306], [5.879, 1.236, 22.298], [1.371, 6.875, 14.204], [4.208, 7.605, 20.637], [0.629, 1.283, 24.257], [5.884, 6.486, 22.295], [5.885, 3.764, 22.495], [2.381, 10.489, 23.883], [5.869, 5.883, 15.995], [7.11, 1.589, 14.088], [8.104, 8.049, 13.508], [3.353, 9.342, 17.042], [0.349, 0.57, 13.844], [2.658, 6.113, 15.582], [5.576, 3.598, 14.626], [7.531, 10.562, 17.625], [0.23, 10.754, 19.824], [0.354, 5.335, 17.251], [9.406, 8.882, 19.725], [9.307, 6.695, 18.803], [5.382, 7.127, 18.142], [0.615, 8.291, 15.509], [9.319, 3.988, 19.64], [6.218, 8.693, 15.1], [3.202, 2.422, 15.408]]}, "notes_on_the_results": {"known_limit": "Where our DFT code holds a lanthanide's 4f shell in the core, it uses pslibrary's PAW files with an added f projector. That projector was set by agreement with VASP, so a repeat in VASP isn't wholly independent. "}, "run_times": ["melt and quench of 2 cells with the learned potential PET-MAD, 64 runs (161 atoms): 2,252 to 5,806 s each on 4 vCPUs (AMD EPYC, Intel Xeon).", "r²SCAN relaxation in our DFT code, 127 runs (161 atoms): 147 to 1,047 s each on 16 vCPUs (AMD EPYC, Intel Xeon).", "HSE06 single point in our DFT code, 4 runs (161 atoms): 501 to 868 s each on 16 vCPUs (AMD EPYC, Intel Xeon)."]}